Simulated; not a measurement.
{"formula": "Sr4Nb2O9", "space_group": "P6_3/m", "property": "large polarons", "method": {"name": "r²SCAN, by Fröhlich's model and Feynman's solution of it, from the band masses, the Born charges and the vibrations at Γ", "program": "dft", "known_error": "In our tests on six simple semiconductors and halides, the electrons' coupling lay within 20% of the value that follows from measurements in five (listed by Devreese, arXiv:cond-mat/0004497) and was half of it in CuCl (whose measured phonon we took from memory), and holes, edges of d or f bands and compounds of Pb, Bi or Po weren't tested."}, "notes": ["Masses are in electron masses, at the polar phonons' energy from each band edge, and α is the Fröhlich coupling. The model leaves out short-range forces, which can trap a carrier whatever its α.", "The remaining notes are on the crystal's structure and ground state.", "In a wide-gap oxide of Ti, V, Nb, Ta, Mo or W, the gap in r²SCAN is typically 0 to 15% below the measured edge of absorption, by our tests."], "structure": {"cell": {"a": 5.884, "c": 15.692}, "sites": [["Sr", "2a", 0, 0, 0.25], ["Sr", "2b", 0, 0, 0], ["Sr", "4f", "1/3", "2/3", 0.139], ["Nb", "4f", "1/3", "2/3", 0.6542], ["O", "6h", 0.448, 0.0375, 0.25], ["O", "12i", 0.0826, 0.3502, 0.6031]], "relaxed_in": "r²SCAN", "starting_structure": "a calculated one from the Alexandria database"}, "values": {"electron_frohlich_coupling": 6.13, "electron_polaron_binding_meV": null, "electron_polaron_mass_m_e": null, "hole_frohlich_coupling": 8.39, "hole_polaron_binding_meV": null, "hole_polaron_mass_m_e": null, "mean_longitudinal_polar_phonon_meV": 49}, "ground_state": {"method": "r²SCAN", "program": "dft", "energy_above_hull_meV_per_atom": 0, "magnetic_order": "none"}, "notes_on_the_results": {"notes": ["ε∞ is 3.55 and ε₀ is 17.6, and 1/ε∞ − 1/ε₀, as a mean over directions, is 0.225. The longitudinal polar modes that screen most lie between 15 and 97 meV. One mean stands for them only roughly.", "Electrons, at Γ: the conductivity mass is 2.9, and α uses ⟨√m⟩² = 2.3. Summed over the polar modes, α is 6.13, and with a mean phonon of 49 meV the length √(ħ/2mω) is 5.8 Å. The polaron is bound by 335 meV, and its mass is 22. The polaron's binding and mass count as no value, since so strongly coupled a carrier may well trap itself and hop, which a large polaron's model doesn't describe. Another valley at M, 0.11 eV further from the gap, is left out.", "Holes, at M: the conductivity mass is 4.4, and α uses ⟨√m⟩² = 4.3. Summed over the polar modes, α is 8.39, and with a mean phonon of 49 meV the length √(ħ/2mω) is 4.3 Å. The polaron is bound by 503 meV, and its mass is 260. With the band's anisotropy, the coupling adds to the polaron's mass, to first order, as α = 10.35 would in a round band. By direction and band, the masses run from about 1.6 to 10 or more, so one mass stands for them only roughly. The polaron's binding and mass count as no value, since so strongly coupled a carrier may well trap itself and hop, which a large polaron's model doesn't describe.", "Each band within 0.12 eV of an edge is calculated out to 0.4 Å⁻¹ from it, and interpolated smoothly between the calculated directions. The conductivity mass is from the carriers' mean squared speed in those bands, by Boltzmann's weights. Their kT is set to two fifths of the phonons' energy, so that a parabolic band's current would be carried at that energy.", "For the coupling and the range of masses, a band is taken as a parabola in each direction, which understates α and the polaron's mass where it flattens further out. Where it doesn't reach the phonons' energy, the parabola is fitted where it comes nearest to that, and is rough. In the coupling, a split-off band counts by its Boltzmann factor at 300 K, or is left out if it's over 0.04 eV away and flat in some direction. A polaron's mass is the conductivity mass times the factor that Feynman's whole solution gives for the ellipsoid that best fits its band."]}, "run_times": {"this_property": ["r²SCAN DFPT Γ-point phonons, permittivity and Born charges with their ground state (30 atoms, 32 k-points, further k-points of its own for the field's response): 2.0 min on 16 vCPUs (AMD EPYC).", "r²SCAN single point with band energies, 4 runs (30 atoms, 32 k-points): from 12 s (bands at 21 k-points) to 25 s (bands at 91 k-points) on 16 vCPUs (AMD EPYC), summing to 73 s.", "r²SCAN single point with band energies (30 atoms, 32 k-points, bands at 1 k-point): 16 s on 4 vCPUs (AMD EPYC).", "Together these used 53 vCPU-minutes."]}}